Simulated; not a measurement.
{"formula": "Se", "space_group": "P3_121", "property": "point defect", "of": {"defect": "interstitial H"}, "method": {"name": "r²SCAN+rVV10 supercell at one k-point, searched from several starting structures in PBEsol, corrected for its size, and set against HSE06's band edges", "program": "VASP 6.6.1, with our DFT code for the band edges and the permittivity, and pydefect 0.10.1 for the correction", "known_error": "This sort of defect wasn't checked systematically, but donors' levels deeper than 0.1 eV were 0.4 eV from measured ones on average, and anion vacancies' 0.6 eV; formation energies were 0.5 eV off for Schottky and Frenkel pairs, nearly all in halides, and a like calculation of neutral oxygen vacancies was 0.8 eV off."}, "notes": ["Charges from +1 to −1 were calculated, in a supercell of 54 atoms whose images lie 12.5 Å apart. There, at one mean-value k-point, away from Γ, VASP relaxed nine defect structures with PBEsol, and then, with r²SCAN+rVV10, the best at each charge that the defect held. A relaxation stops, often at its first step in the second functional, once it is predicted to gain under 4 meV more in the first or 8 meV in the second, and that gain is counted. One that runs out of steps may have up to 50 meV left. The size correction (after Kumagai and Oba) uses a static permittivity of 9.9 to 15.6 by axis.", "H₂ is taken as no richer than at 1000 K and 1 bar, and all else is at 0 K."], "caution": "Some of these results are doubtful; see the notes after them.", "structure": {"cell": {"a": 4.299, "c": 5.036}, "sites": [["Se", "3a", 0.2282, 0, "1/3"]], "relaxed_in": "r²SCAN+rVV10", "starting_structure": "a measured one from the Crystallography Open Database"}, "values": {"host_band_gap_eV": 1.57, "stable_charges": [1, 0, -1], "transition_levels": [{"charges": "+1/0", "above_valence_band_eV": 0.67, "below_conduction_band_eV": 0.9}, {"charges": "0/-1", "above_valence_band_eV": 0.77, "below_conduction_band_eV": 0.8}], "formation_energy_with_fermi_level_at_valence_band_top_eV": {"+1": 1.0, "0": 1.67, "-1": 2.44}, "formation_energy_with_fermi_level_in_mid_gap_eV": 1.65, "growth_for_these_energies": {"favours_the_defect": "most", "chemical_potentials_from_elements_at_0_K_eV": {"H": -0.71}, "in_equilibrium_with": ["H₂ gas at 1000 K and 1 bar"]}, "unpaired_electrons": {"+1": 0, "0": 1, "-1": 0}, "capture_of_a_carrier": {"charge_before": 0, "captures": "electron", "zero_phonon_line_eV": 0.8, "relaxation_energy_eV": 0.36, "mean_phonon_energy_meV": 19, "huang_rhys_factor": null, "classical_barrier_to_nonradiative_capture_eV": 0.14, "emission_peak_if_radiative_eV": 0.44, "emission_width_at_300_K_eV": 0.33}}, "ground_state": {"method": "r²SCAN+rVV10", "program": "our DFT code", "energy_above_hull_meV_per_atom": 0, "magnetic_order": "none"}, "notes_on_the_results": {"notes": ["Aligned by the mean electrostatic potential, HSE06's valence-band top lies 0.20 eV below r²SCAN+rVV10's, and its conduction-band bottom 0.31 eV above r²SCAN+rVV10's, whose gap is 1.06 eV with the supercell's settings. Unless it is said below, a deep level stays put while those edges move, so its depth changes by that edge's shift.", "At a charge of +1, it has 1 Se at 1.50 Å. At a charge of 0, with one unpaired electron and 50% of the atoms' spin on one Se, it has 1 Se at 1.52 Å. At a charge of −1, it has 1 Se at 1.52 Å, and one Se atom has moved 1.4 Å away from it.", "At a charge of 0 the defect can capture an electron from the conduction-band bottom, which frees 0.80 eV. The atoms then move, by 12.3 amu^½ Å in mass-weighted distance, and give 0.36 eV to phonons, so the emission peaks at 0.44 eV. By the forces that set off that motion, the phonons' mean energy is 19 meV, and so the Huang–Rhys factor is 19. That makes the band 0.19 eV wide at half its height in the cold, and 0.33 eV at 300 K. The two states' parabolas cross 0.14 eV up, which is the classical barrier to capture without light. Any error in HSE06's gap passes into these energies. Stiff modes rule the phonons' mean energy, and far softer ones the atoms' motion, so that Huang–Rhys factor can't be trusted. In our tests in GaN, this method's emission peaks were 0.15 to 0.9 eV too low.", "H is bonded at −1 as it is at +1, so it isn't a hydride there, and the two electrons are on the host.", "The charge 0 is stable by only 0.05 eV, which is within this method's error, so it may not be stable at all. Only the nearest neighbours are listed, so longer bonds may be left out.", "The remaining notes are on the crystal's structure and ground state.", "At its size, the gap in r²SCAN+rVV10 is typically 20 to 40% too narrow, by our tests, and can be under half the real one."]}, "run_times": {"this_property": ["Our DFT code, r²SCAN single point, 2 runs (3 atoms): 6 s (135 k-points) and 7 s (486 k-points) on 4 vCPUs (AMD EPYC).", "Our DFT code, r²SCAN single point with band energies, 6 runs (3 atoms): from 5 s (135 k-points, bands at 32 k-points) to 8 s (135 k-points, bands at 106 k-points) on 4 vCPUs (AMD EPYC), summing to 39 s.", "Our DFT code, HSE06 single point with band energies (3 atoms, 243 k-points, bands at 5 k-points): 43 s on 16 vCPUs (AMD EPYC).", "Our DFT code, r²SCAN DFPT Γ-point phonons, permittivity and Born charges with their ground state (3 atoms, 288 k-points, 12×12×12 k-mesh for the density and further k-points of its own for the field's response): 79 s on 4 vCPUs (AMD EPYC).", "pydefect, finite-size charge corrections, 11 runs: 2 to 5 s each on 4 vCPUs, summing to 33 s.", "Its runs, timed or not, include those on the perfect crystal, and any on an element, but not those behind its hull of competing phases."]}}